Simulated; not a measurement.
{"formula": "Sc2O2S", "space_group": "P6_3/mmc", "property": "point defect", "of": {"defect": "N on O's site"}, "method": {"name": "HSE06 supercell at one k-point, with the atoms held where r²SCAN left them after a search in PBEsol, and corrected for its size", "program": "VASP 6.6.1, with our DFT code for the band gap and the permittivities, and pydefect 0.10.1 for the correction", "known_error": "Only two deep acceptors' levels were checked, which were 0.06 and 0.13 eV deeper than measured; it binds localised holes less deeply than our study in r²SCAN, by up to 2 eV in the widest gaps."}, "notes": ["Charges from +1 to −1 were calculated, in a supercell of 90 atoms whose images lie 10.6 Å apart. There, at one mean-value k-point, away from Γ, VASP relaxed nine defect structures with PBEsol, and then, with r²SCAN, the best at each charge that the defect held. A relaxation stops, often at its first step in the second functional, once it is predicted to gain under 4 meV more in the first or 8 meV in the second, and that gain is counted. One that runs out of steps may have up to 50 meV left. The size correction (after Kumagai and Oba) uses a static permittivity of 15.2 to 19.6 by axis.", "Only the nearest neighbours are listed, so longer bonds may be left out.", "The remaining notes are on the crystal's structure and ground state.", "The gap in r²SCAN is typically 20 to 30% too narrow, by our tests."], "caution": "Some of these results are doubtful; see the notes after them.", "values": {"host_band_gap_eV": 3.18, "stable_charges": [0, -1], "further_charges_may_be_stable": true, "transition_levels": [{"charges": "0/-1", "above_valence_band_eV": 0.31, "below_conduction_band_eV": 2.88}]}, "structure": {"cell": {"a": 3.528, "c": 12.543}, "sites": [["Sc", "4f", "1/3", "2/3", 0.1065], ["O", "4f", "1/3", "2/3", 0.5652], ["S", "2b", 0, 0, 0.25]], "relaxed_in": "r²SCAN", "starting_structure": "a measured one from the Crystallography Open Database"}, "ground_state": {"method": "r²SCAN", "program": "our DFT code", "energy_above_hull_meV_per_atom": 0, "magnetic_order": "none"}, "notes_on_the_results": {"notes": ["VASP then ran HSE06 on two of the defect's structures and on the perfect cell, with the atoms held. Those are the states that were stable in r²SCAN or might become so, and the hybrid hasn't tested any other charge. The valence-band top is the perfect cell's highest level, moved by r²SCAN's step from its k-point to the true top, and the gap of 3.2 eV is HSE06's by our DFT code.", "As the Fermi level rises through the gap, the defect's charge goes from 0 to −1. (0/−1) lies 0.31 eV above the valence-band top and 2.88 eV below the conduction-band bottom. No positive state was found to be stable in the gap (but no starting structure put a second hole into the first one's distortion).", "Counting from the valence-band top, the study from r²SCAN's energies, in the same gap, has (0/−1) at 0.35 eV. That study's energy at a charge of 0 isn't plain r²SCAN's, whose self-interaction tends to spread a carrier. The trapped hole's energy is taken from its orbital, as calculated in the same structure without that carrier.", "At a charge of −1, it has 4 Sc at 2.07 Å, where O had 4 Sc at 2.10 to 2.15 Å. At a charge of 0, with one unpaired electron and 59% of the atoms' spin on one N, it has 4 Sc at 2.11 to 2.27 Å, where O had 4 Sc at 2.10 to 2.15 Å.", "With self-interaction taken out, the study in r²SCAN traps a hole 0.35 eV from the valence-band top, at a charge of 0. Methods can differ by half an eV or more on such a carrier, even on one structure.", "HSE06 often makes so wide a gap too narrow, by a few tenths of an eV or, in the widest, by over 2 eV, so levels may lie further from one edge or both than is given, and one just inside the true gap may be missed."]}, "run_times": {"this_property": ["Our DFT code, r²SCAN single point (10 atoms, 98 k-points): 7 s on 4 vCPUs (AMD EPYC).", "Our DFT code, HSE06 single point with band energies (10 atoms, 98 k-points, bands at 1 k-point): 37 s on 16 vCPUs (AMD EPYC).", "Our DFT code, r²SCAN single point with band energies (10 atoms, 192 k-points, bands at 4 k-points): 7 s on 4 vCPUs (AMD EPYC).", "Our DFT code, r²SCAN DFPT Γ-point phonons, permittivity and Born charges with their ground state (10 atoms, 98 k-points, further k-points of its own for the field's response): 21 s on 16 vCPUs (AMD EPYC).", "pydefect, finite-size charge corrections, 15 runs: 2 to 4 s each on 4 vCPUs, summing to 35 s.", "Its runs, timed or not, include those on the perfect crystal, and the semilocal search for the defect's structures."]}}